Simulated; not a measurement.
{"formula": "La6Ti2O5S8", "space_group": "P2_1/m", "property": "dielectric response", "method": {"name": "r²SCAN perturbation theory, at 0 K", "program": "dft", "known_error": "In our tests against measurements, in r²SCAN, electronic permittivities over 5, in transition metals' compounds, were typically 16% too high (12 crystals)."}, "notes": ["The indices and the reflectance, at normal incidence, hold well below the gap and above the vibrations, and the polarisability is by Clausius and Mossotti's relation. A single permittivity is a mean over directions, and the single index and the reflectance follow from the mean electronic permittivity. The principal indices are listed lowest first, and the birefringence is their spread.", "Tensors have x along a and y in the plane of a and b, and a Born tensor is that of the atom at its site's listed position, with a row for each direction of the field. An element's sites are numbered in the structure's order.", "The listed frequencies are harmonic, at Γ and transverse, with each degenerate set given once, and a negative one is imaginary. Stability away from Γ wasn't calculated.", "The remaining notes are on the crystal's structure and ground state.", "The gap in r²SCAN is typically 20 to 30% too narrow, by our tests."], "caution": "Some of these results are doubtful; see the notes after them.", "structure": {"cell": {"a": 12.765, "b": 4.011, "c": 16.493, "beta": 97.1}, "sites": [["La", "2e", 0, 0.25, 0.1198], ["La", "2e", 0.0679, 0.25, 0.3828], ["La", "2e", 0.3958, 0.25, 0.3735], ["La", "2e", 0.6146, 0.25, 0.1026], ["La", "2e", 0.6804, 0.25, 0.8516], ["La", "2e", 0.7297, 0.25, 0.3975], ["Ti", "2e", 0.156, 0.25, 0.732], ["Ti", "2e", 0.442, 0.25, 0.7268], ["O", "2e", 0.2886, 0.25, 0.6927], ["O", "2e", 0.4541, 0.25, 0.8387], ["O", "2e", 0.5666, 0.25, 0.2817], ["O", "2e", 0.5836, 0.25, 0.7136], ["O", "2e", 0.8475, 0.25, 0.283], ["S", "2e", 0.0878, 0.25, 0.5681], ["S", "2e", 0.1969, 0.25, 0.8725], ["S", "2e", 0.2252, 0.25, 0.2312], ["S", "2e", 0.392, 0.25, 0.0348], ["S", "2e", 0.4308, 0.25, 0.5618], ["S", "2e", 0.7642, 0.25, 0.5761], ["S", "2e", 0.8872, 0.25, 0.9541], ["S", "2e", 0.9723, 0.25, 0.7452]], "relaxed_in": "r²SCAN", "starting_structure": "a calculated one from the Materials Project"}, "values": {"static_permittivity": null, "electronic_permittivity": 6.63, "ionic_permittivity": null, "refractive_index": 2.58, "principal_refractive_indices": [2.556, 2.574, 2.598], "birefringence": 0.042, "reflectance_below_the_gap": 0.194, "electronic_polarisability_Å3_per_formula_unit": 65.3, "static_permittivity_tensor": null, "electronic_permittivity_tensor": [[6.54, 0, -0.04], [0, 6.63, 0], [-0.04, 0, 6.74]], "born_charges_e": [{"site": "La1", "mean": 4.01, "tensor": [[3.19, 0, -0.42], [0, 4.37, 0], [-0.43, 0, 4.46]]}, {"site": "La2", "mean": 4.2, "tensor": [[3.82, 0, 0.25], [0, 4.48, 0], [0.19, 0, 4.29]]}, {"site": "La3", "mean": 4.36, "tensor": [[4.62, 0, -0.08], [0, 4.25, 0], [0.18, 0, 4.22]]}, {"site": "La4", "mean": 4.42, "tensor": [[4.41, 0, 0.06], [0, 4.67, 0], [0.3, 0, 4.18]]}, {"site": "La5", "mean": 4.18, "tensor": [[4.27, 0, 0.16], [0, 4.11, 0], [-0.18, 0, 4.15]]}, {"site": "La6", "mean": 4.0, "tensor": [[4.07, 0, -0.24], [0, 4.09, 0], [-0.25, 0, 3.84]]}, {"site": "Ti1", "mean": 5.83, "tensor": [[5.32, 0, -0.77], [0, 6.98, 0], [-0.66, 0, 5.2]]}, {"site": "Ti2", "mean": 5.92, "tensor": [[6.14, 0, 0.05], [0, 6.3, 0], [-0.19, 0, 5.32]]}, {"site": "O1", "mean": -3.37, "tensor": [[-5.51, 0, 0.57], [0, -2.4, 0], [0.68, 0, -2.2]]}, {"site": "O2", "mean": -2.99, "tensor": [[-2.02, 0, 0.48], [0, -2.73, 0], [0.43, 0, -4.24]]}, {"site": "O3", "mean": -3.1, "tensor": [[-1.96, 0, -0.06], [0, -5.3, 0], [0.07, 0, -2.04]]}, {"site": "O4", "mean": -2.97, "tensor": [[-4.1, 0, -0.22], [0, -2.35, 0], [-0.15, 0, -2.47]]}, {"site": "O5", "mean": -3.37, "tensor": [[-1.77, 0, 0.31], [0, -6.4, 0], [0.26, 0, -1.93]]}, {"site": "S1", "mean": -2.72, "tensor": [[-2.48, 0, 0.08], [0, -2.54, 0], [0.08, 0, -3.15]]}, {"site": "S2", "mean": -2.34, "tensor": [[-2.36, 0, -0.37], [0, -1.95, 0], [-0.36, 0, -2.71]]}, {"site": "S3", "mean": -2.75, "tensor": [[-2.93, 0, -0.01], [0, -2.45, 0], [0.17, 0, -2.87]]}, {"site": "S4", "mean": -2.8, "tensor": [[-2.46, 0, 0.36], [0, -2.76, 0], [0.16, 0, -3.17]]}, {"site": "S5", "mean": -2.67, "tensor": [[-2.72, 0, -0.01], [0, -2.51, 0], [-0.03, 0, -2.78]]}, {"site": "S6", "mean": -2.71, "tensor": [[-3.01, 0, -0.06], [0, -2.89, 0], [-0.14, 0, -2.24]]}, {"site": "S7", "mean": -2.64, "tensor": [[-2.41, 0, -0.15], [0, -2.45, 0], [-0.13, 0, -3.07]]}, {"site": "S8", "mean": -2.48, "tensor": [[-2.12, 0, 0.08], [0, -2.54, 0], [0, 0, -2.79]]}], "infrared_active_frequencies_cm-1": [-292, -138, 40, 53, 64, 65, 71, 76, 85, 86, 88, 95, 98, 104, 108, 120, 123, 137, 140, 143, 160, 171, 173, 175, 184, 186, 188, 190, 190, 194, 198, 202, 206, 219, 226, 230, 236, 237, 241, 244, 257, 271, 277, 285, 295, 300, 313, 328, 330, 355, 379, 383, 399, 412, 429, 470, 483, 599, 625, 708], "permittivity_that_each_adds": null, "other_optical_frequencies_cm-1": [-291, -138, 49, 50, 55, 65, 71, 78, 78, 79, 88, 89, 93, 94, 99, 99, 105, 107, 123, 133, 140, 145, 151, 167, 176, 179, 185, 190, 195, 199, 200, 202, 206, 208, 209, 218, 224, 227, 232, 236, 241, 243, 251, 259, 271, 281, 284, 288, 295, 313, 329, 330, 356, 382, 387, 399, 419, 429, 470, 492, 601, 651, 719], "highest_polar_longitudinal_frequency_cm-1": 720}, "ground_state": {"method": "r²SCAN", "program": "dft", "energy_above_hull_meV_per_atom": 3, "magnetic_order": "none"}, "notes_on_the_results": {"notes": ["The static permittivity is too unsure to count as a result. A vibration at Γ is imaginary, at 292i cm⁻¹, so in r²SCAN the crystal would distort, unless zero-point motion or heat holds it. The ions' response holds only at a minimum. Moving the atoms along the vibration at 292i cm⁻¹ would lower the space group to P2_1. From the electrons and the real vibrations alone, the static permittivity would be 19.4 along b, and from 22.1 to 24.5 in the plane of a and c, with a mean of 22.0. That leaves out a polar vibration that came out imaginary or at zero, so a real crystal's value may be far higher for a field along that vibration's dipole.", "The lowest optical vibration's kinetic energy is 65% Ti and 32% O, and the highest one's 89% O.", "By site, the lowest vibration's kinetic energy is 65% Ti1 and 28% O5.", "The structure's symmetry forbids piezoelectricity."]}, "run_times": {"this_property": ["r²SCAN DFPT Γ-point phonons, permittivity and Born charges with their ground state (42 atoms, 24 k-points, further k-points of its own for the field's response): 5.0 min on 16 vCPUs (AMD EPYC)."]}}